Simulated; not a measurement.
{"formula": "Mg2CdSe3", "space_group": "Cc", "property": "point defect", "of": {"defect": "F on Se's site", "site": ["Se", "4a", 0.3707, 0.0874, 0.1184]}, "method": {"name": "HSE06 supercell at one k-point, with the atoms held where r²SCAN+rVV10 left them after a search in PBEsol, and corrected for its size", "program": "VASP 6.6.1, with our DFT code for the band gap and the permittivities, and pydefect 0.10.1 for the correction"}, "notes": ["Only the nearest neighbours are listed, so longer bonds may be left out.", "The remaining notes are on the crystal's structure and ground state.", "The gap in r²SCAN+rVV10 is typically 20 to 30% too narrow, by our tests."], "caution": "Some of these results are doubtful; see the notes after them.", "values": {"host_band_gap_eV": 2.88, "stable_charges": null, "transition_levels": [{"charges": "+1/-1", "above_valence_band_eV": null, "below_conduction_band_eV": null}]}, "structure": {"cell": {"a": 7.327, "b": 12.691, "c": 7.33, "beta": 109.48}, "sites": [["Mg", "4a", 0, 0.0828, 0], ["Mg", "4a", 0.0017, 0.2488, 0.5], ["Cd", "4a", 0.0019, 0.415, 0.001], ["Se", "4a", 0.3707, 0.0874, 0.1184], ["Se", "4a", 0.373, 0.2552, 0.6287], ["Se", "4a", 0.385, 0.4168, 0.129]], "relaxed_in": "r²SCAN+rVV10", "starting_structure": "a calculated one from the Alexandria database"}, "ground_state": {"method": "r²SCAN+rVV10", "program": "our DFT code", "energy_above_hull_meV_per_atom": 17, "magnetic_order": "none"}, "notes_on_the_results": {"notes": ["Charges from +1 to −1 were calculated, in a supercell of 48 atoms whose images lie 11.2 Å apart. There, at one mean-value k-point, away from Γ, VASP relaxed 14 defect structures with PBEsol, and then, with r²SCAN+rVV10, the best at each charge that the defect held. A relaxation stops, often at its first step in the second functional, once it is predicted to gain under 4 meV more in the first or 8 meV in the second, and that gain is counted. One that runs out of steps may have up to 50 meV left. The size correction (after Kumagai and Oba) uses a static permittivity of 7.5. Of three sites it is on the one that is lowest at a charge of +1, by 0.23 and 0.25 eV in PBEsol. Its other charges were started only there, and on another site its levels may differ.", "VASP then ran HSE06 on two of the defect's structures and on the perfect cell, with the atoms held. Those are the states that were stable in r²SCAN or might become so, and the hybrid hasn't tested any other charge. The valence-band top is the perfect cell's highest level, moved by r²SCAN's step from its k-point to the true top, and the gap of 2.9 eV is HSE06's by our DFT code.", "As the Fermi level rises through the gap, the defect's charge seems to go from +1 to −1. (+1/−1) isn't settled: at a charge of 0, the search for a trapped electron found only one that has at most a quarter of its orbital on any one atom, and whose depth this method can't give. Such a carrier can still be a small polaron that one atom shares with its neighbours. By r²SCAN or r²SCAN+rVV10, with the self-interaction taken out, most that we examined had over two thirds of their orbital on seven atoms. Whatever that state's energy, the charges +1 and −1 cross 2.28 eV above the valence-band top and 0.61 eV below the conduction-band bottom, so the donor level is at least that deep. The charge of −1 may not be stable at all, since the state at a charge of 0 may lie lower.", "Counting from the valence-band top, the study from r²SCAN+rVV10's energies, in the same gap, has (+1/−1) unsettled at 2.09 eV.", "At a charge of +1, it has 2 Mg at 1.92 Å, where Se had 2 Mg at 2.56 Å and 2 Cd at 2.64 Å (of which 2 Cd are now 3.81 Å away), and lies 0.8 Å off the site. At a charge of −1, it has 2 Mg at 1.89 Å, where Se had 2 Mg at 2.56 Å and 2 Cd at 2.64 Å (of which 2 Cd are now 3.23 to 3.29 Å away), and lies 1.4 Å off the site, and 2 Cd atoms have moved 0.7 Å towards the defect's site.", "HSE06 often makes so wide a gap too narrow, by a few tenths of an eV or, in the widest, by over 2 eV, so levels may lie further from one edge or both than is given, and one just inside the true gap may be missed."], "on_the_method": {"known_error": "Twenty donors' levels were 0.13 eV from measured ones on average, but the eight deeper than 0.1 eV were 0.3 off and the worst 1.2."}}, "run_times": {"this_property": ["Our DFT code, r²SCAN single point, 2 runs (12 atoms): 19 s (36 k-points) and 56 s (5×5×5 k-mesh) on 4 vCPUs (Intel Xeon).", "Our DFT code, r²SCAN single point with band energies, 2 runs (12 atoms, 36 k-points): 28 s (bands at 13 k-points) and 73 s (bands at 78 k-points) on 4 vCPUs (Intel Xeon).", "Our DFT code, HSE06 single point with band energies (12 atoms, 36 k-points, bands at 1 k-point): 2.1 min on 16 vCPUs (AMD EPYC).", "Our DFT code, r²SCAN single point with band energies (12 atoms, 4×4×4 k-mesh, bands at 4 k-points): 20 s on 4 vCPUs (AMD EPYC).", "Our DFT code, r²SCAN DFPT Γ-point phonons, permittivity and Born charges with their ground state (12 atoms, 60 k-points, further k-points of its own for the field's response): 1.8 min on 16 vCPUs (AMD EPYC).", "pydefect, finite-size charge corrections, 19 runs: 2 to 3 s each on 4 vCPUs (AMD EPYC), summing to 45 s.", "Its runs, timed or not, include those on the perfect crystal, and the semilocal search for the defect's structures."]}}